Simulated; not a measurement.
{"formula": "CaFeSi2O6", "space_group": "C2/c", "property": "infrared spectrum", "method": {"name": "r²SCAN+U (U = 2.5 eV on Fe), from the harmonic vibrations at Γ and the Born charges, with those charges from Berry phases, and with the electronic permittivity in HSE06", "program": "dft", "known_error": "In our tests of r²SCAN on 200 measured infrared and Raman lines of 41 crystals, half of the frequencies were within 1.6% and nine in ten within 7%, soft ones worst, but no intensity was compared with a measurement; none of those tests was on a magnet."}, "notes": ["In our tests HSE06's electronic permittivity was 5% below the measured one in MnO, and 7 to 25% below PBEsol+U's in four oxides.", "By symmetry, the optical modes are 14Ag + 16Bg, seen in Raman spectra alone; and 13Au + 14Bu, seen in infrared spectra alone.", "The lines are at their harmonic, transverse frequencies. Stability away from Γ wasn't calculated. Intensities are areas, averaged over directions and for a mole of the formula as it's written. A relative one has the largest as 100, and is null where symmetry forbids the line. Brackets give the direction of the field that is absorbed. Only the main shares of the kinetic energy are given. A line with no motion named may still stretch bonds.", "The remaining notes are on the crystal's structure and ground state.", "In our tests on oxides, the gap in r²SCAN with a U missed measured ones by 0.5 eV on average, and was about as often too wide as too narrow.", "r²SCAN+U can choose the wrong magnetic order, or give one to a crystal that really has none."], "caution": "Some of these results are doubtful; see the notes after them.", "structure": {"cell": {"a": 9.848, "b": 9.034, "c": 5.256, "beta": 104.67}, "sites": [["Ca", "4e", 0, 0.1999, 0.25], ["Fe", "4e", 0, 0.5912, 0.25], ["Si", "8f", 0.2117, 0.0926, 0.7658], ["O", "8f", 0.1199, 0.4085, 0.1546], ["O", "8f", 0.1359, 0.2461, 0.6751], ["O", "8f", 0.1499, 0.0197, 0.006]], "relaxed_in": "r²SCAN+U (U = 2.5 eV on Fe)", "starting_structure": "a measured one from the Crystallography Open Database"}, "values": {"infrared_active_lines": 27, "strongest_line_cm-1": 862, "its_intensity_km_per_mol": 1068, "total_intensity_km_per_mol": 7131, "highest_polar_longitudinal_frequency_cm-1": 1133, "lines": [{"frequency_cm-1": 106, "symmetry": "Bg", "relative_intensity": null, "raman_active": true, "kinetic_energy": "Ca 57%, O 15%, Si 15%"}, {"frequency_cm-1": 120, "symmetry": "Bu (⊥ b)", "relative_intensity": 11, "raman_active": false, "kinetic_energy": "Ca 46%, O 38%"}, {"frequency_cm-1": 123, "symmetry": "Ag", "relative_intensity": null, "raman_active": true, "kinetic_energy": "O 72%, Si 28%"}, {"frequency_cm-1": 143, "symmetry": "Bg", "relative_intensity": null, "raman_active": true, "kinetic_energy": "O 70%, Si 17%"}, {"frequency_cm-1": 144, "symmetry": "Bu (⊥ b)", "relative_intensity": 2, "raman_active": false, "kinetic_energy": "O 58%, Fe 17%"}, {"frequency_cm-1": 154, "symmetry": "Bg", "relative_intensity": null, "raman_active": true, "kinetic_energy": "Fe 53%, Ca 24%, O 17%"}, {"frequency_cm-1": 165, "symmetry": "Ag", "relative_intensity": null, "raman_active": true, "kinetic_energy": "Ca 60%, O 25%"}, {"frequency_cm-1": 178, "symmetry": "Ag", "relative_intensity": null, "raman_active": true, "kinetic_energy": "Fe 70%, O 17%"}, {"frequency_cm-1": 181, "symmetry": "Bu (⊥ b)", "relative_intensity": 15, "raman_active": false, "kinetic_energy": "Fe 40%, Ca 28%, O 28%"}, {"frequency_cm-1": 185, "symmetry": "Au (∥ b)", "relative_intensity": 6, "raman_active": false, "kinetic_energy": "O 52%, Fe 36%"}, {"frequency_cm-1": 187, "symmetry": "Bg", "relative_intensity": null, "raman_active": true, "kinetic_energy": "Ca 48%, Fe 31%"}, {"frequency_cm-1": 212, "symmetry": "Au (∥ b)", "relative_intensity": 15, "raman_active": false, "kinetic_energy": "Ca 75%"}, {"frequency_cm-1": 221, "symmetry": "Bu (⊥ b)", "relative_intensity": 4, "raman_active": false, "kinetic_energy": "Fe 52%, O 29%, Ca 16%"}, {"frequency_cm-1": 227, "symmetry": "Bg", "relative_intensity": null, "raman_active": true, "kinetic_energy": "Fe 58%, O 21%"}, {"frequency_cm-1": 235, "symmetry": "Ag", "relative_intensity": null, "raman_active": true, "kinetic_energy": "O 67%, Si 27%"}, {"frequency_cm-1": 251, "symmetry": "Bu (⊥ b)", "relative_intensity": 0, "raman_active": false, "kinetic_energy": "O 75%, Ca 20%"}, {"frequency_cm-1": 272, "symmetry": "Bg", "relative_intensity": null, "raman_active": true, "kinetic_energy": "O 72%"}, {"frequency_cm-1": 273, "symmetry": "Ag", "relative_intensity": null, "raman_active": true, "kinetic_energy": "O 49%, Ca 21%"}, {"frequency_cm-1": 286, "symmetry": "Au (∥ b)", "relative_intensity": 9, "raman_active": false, "kinetic_energy": "O 57%, Fe 35%"}, {"frequency_cm-1": 289, "symmetry": "Bg", "relative_intensity": null, "raman_active": true, "kinetic_energy": "O 58%, Fe 26%"}, {"frequency_cm-1": 293, "symmetry": "Bu (⊥ b)", "relative_intensity": 40, "raman_active": false, "kinetic_energy": "O 40%, Ca 37%"}, {"frequency_cm-1": 295, "symmetry": "Au (∥ b)", "relative_intensity": 0, "raman_active": false, "kinetic_energy": "O 86%"}, {"frequency_cm-1": 310, "symmetry": "Ag", "relative_intensity": null, "raman_active": true, "kinetic_energy": "O 89%"}, {"frequency_cm-1": 324, "symmetry": "Bu (⊥ b)", "relative_intensity": 4, "raman_active": false, "kinetic_energy": "O 80%"}, {"frequency_cm-1": 335, "symmetry": "Bg", "relative_intensity": null, "raman_active": true, "kinetic_energy": "O 81%"}, {"frequency_cm-1": 338, "symmetry": "Ag", "relative_intensity": null, "raman_active": true, "kinetic_energy": "O 88%"}, {"frequency_cm-1": 358, "symmetry": "Au (∥ b)", "relative_intensity": 1, "raman_active": false, "kinetic_energy": "O 99%"}, {"frequency_cm-1": 374, "symmetry": "Bg", "relative_intensity": null, "raman_active": true, "kinetic_energy": "O 75%, Si 15%"}, {"frequency_cm-1": 375, "symmetry": "Bu (⊥ b)", "relative_intensity": 19, "raman_active": false, "kinetic_energy": "O 80%"}, {"frequency_cm-1": 377, "symmetry": "Ag", "relative_intensity": null, "raman_active": true, "kinetic_energy": "O 79%, Si 16%"}, {"frequency_cm-1": 404, "symmetry": "Au (∥ b)", "relative_intensity": 9, "raman_active": false, "kinetic_energy": "O 68%, Si 26%"}, {"frequency_cm-1": 431, "symmetry": "Bg", "relative_intensity": null, "raman_active": true, "kinetic_energy": "O 65%, Si 30%"}, {"frequency_cm-1": 440, "symmetry": "Bu (⊥ b)", "relative_intensity": 71, "raman_active": false, "kinetic_energy": "O 70%, Si 29%"}, {"frequency_cm-1": 459, "symmetry": "Au (∥ b)", "relative_intensity": 24, "raman_active": false, "kinetic_energy": "O 71%, Si 27%"}, {"frequency_cm-1": 471, "symmetry": "Bu (⊥ b)", "relative_intensity": 11, "raman_active": false, "kinetic_energy": "O 61%, Si 34%"}, {"frequency_cm-1": 485, "symmetry": "Au (∥ b)", "relative_intensity": 15, "raman_active": false, "kinetic_energy": "O 91%"}, {"frequency_cm-1": 489, "symmetry": "Bg", "relative_intensity": null, "raman_active": true, "kinetic_energy": "O 98%"}, {"frequency_cm-1": 491, "symmetry": "Ag", "relative_intensity": null, "raman_active": true, "kinetic_energy": "O 74%, Si 25%"}, {"frequency_cm-1": 501, "symmetry": "Au (∥ b)", "relative_intensity": 10, "raman_active": false, "kinetic_energy": "O 83%, Si 16%"}, {"frequency_cm-1": 521, "symmetry": "Ag", "relative_intensity": null, "raman_active": true, "kinetic_energy": "O 67%, Si 31%"}, {"frequency_cm-1": 544, "symmetry": "Bg", "relative_intensity": null, "raman_active": true, "kinetic_energy": "O 71%, Si 24%"}, {"frequency_cm-1": 616, "symmetry": "Bu (⊥ b)", "relative_intensity": 16, "raman_active": false, "kinetic_energy": "O 62%, Si 36%"}, {"frequency_cm-1": 654, "symmetry": "Ag", "relative_intensity": null, "raman_active": true, "kinetic_energy": "O 69%, Si 29%"}, {"frequency_cm-1": 673, "symmetry": "Au (∥ b)", "relative_intensity": 4, "raman_active": false, "kinetic_energy": "Si 85%", "motion": "stretches Si–O"}, {"frequency_cm-1": 705, "symmetry": "Bg", "relative_intensity": null, "raman_active": true, "kinetic_energy": "Si 80%, O 19%", "motion": "stretches Si–O"}, {"frequency_cm-1": 862, "symmetry": "Bu (⊥ b)", "relative_intensity": 100, "raman_active": false, "kinetic_energy": "O 80%, Si 20%", "motion": "stretches Si–O"}, {"frequency_cm-1": 864, "symmetry": "Ag", "relative_intensity": null, "raman_active": true, "kinetic_energy": "O 80%, Si 20%", "motion": "stretches Si–O"}, {"frequency_cm-1": 886, "symmetry": "Bg", "relative_intensity": null, "raman_active": true, "kinetic_energy": "O 78%, Si 22%", "motion": "stretches Si–O"}, {"frequency_cm-1": 907, "symmetry": "Au (∥ b)", "relative_intensity": 30, "raman_active": false, "kinetic_energy": "O 81%, Si 19%", "motion": "stretches Si–O"}, {"frequency_cm-1": 942, "symmetry": "Bu (⊥ b)", "relative_intensity": 67, "raman_active": false, "kinetic_energy": "O 67%, Si 33%", "motion": "stretches Si–O"}, {"frequency_cm-1": 960, "symmetry": "Au (∥ b)", "relative_intensity": 38, "raman_active": false, "kinetic_energy": "O 88%", "motion": "stretches Si–O"}, {"frequency_cm-1": 964, "symmetry": "Bg", "relative_intensity": null, "raman_active": true, "kinetic_energy": "O 87%", "motion": "stretches Si–O"}, {"frequency_cm-1": 1009, "symmetry": "Ag", "relative_intensity": null, "raman_active": true, "kinetic_energy": "O 70%, Si 30%", "motion": "stretches Si–O"}, {"frequency_cm-1": 1020, "symmetry": "Bg", "relative_intensity": null, "raman_active": true, "kinetic_energy": "O 56%, Si 44%", "motion": "stretches Si–O"}, {"frequency_cm-1": 1026, "symmetry": "Ag", "relative_intensity": null, "raman_active": true, "kinetic_energy": "O 55%, Si 45%", "motion": "stretches Si–O"}, {"frequency_cm-1": 1033, "symmetry": "Bu (⊥ b)", "relative_intensity": 90, "raman_active": false, "kinetic_energy": "O 54%, Si 45%", "motion": "stretches Si–O"}, {"frequency_cm-1": 1055, "symmetry": "Au (∥ b)", "relative_intensity": 56, "raman_active": false, "kinetic_energy": "O 57%, Si 43%", "motion": "stretches Si–O"}]}, "ground_state": {"method": "r²SCAN+U", "program": "dft", "energy_above_hull_meV_per_atom": 0, "magnetic_order": "antiferromagnetic"}, "notes_on_the_results": {"notes": ["The second strongest line, at 1033 cm⁻¹, is 90% as strong as the strongest, so a small error could make them change places.", "The Born charges, as means over directions and each element's atoms, are 2.47 for Ca, 2.30 for Fe, 3.26 for Si and −1.88 for O."]}, "run_times": {"this_property": ["r²SCAN+U finite-difference Γ-point phonons with their ground state (40 atoms, 24 k-points, spin-polarised): 1.8 h on 16 vCPUs (Intel Xeon).", "r²SCAN+U single point with Berry-phase polarisation, 31 runs (40 atoms, 45 k-points, spin-polarised): 1.7 to 5.5 min each on 16 vCPUs, summing to 2.4 h.", "HSE06 single point (40 atoms, 6 k-points, spin-polarised): 4.8 min on 16 vCPUs (AMD EPYC).", "HSE06 DFPT permittivity and Born charges with their ground state (40 atoms, 6 k-points, spin-polarised): 15 min on 32 vCPUs (AMD EPYC).", "Together these used 77 vCPU-hours."]}}